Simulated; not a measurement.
{"formula": "TiFe2B4", "space_group": "Immm", "property": "Bader charges", "method": {"name": "r²SCAN, with Bader's analysis of the density", "program": "our DFT code", "known_error": "In our tests on over 100 crystals, our DFT code's and VASP's mean charges of an element differed by 0.01 e in the median, and by about 0.3 e at most, in perchlorates, where our DFT code's match a calculation with all the electrons."}, "notes": ["Sites are numbered by element in the order of the structure's list, and are given only where an element's atoms differ by 0.05 e or more.", "A Bader charge is not an oxidation state: in a salt it's usually smaller, and in an alloy it also counts how the atoms share the space.", "Our own script averages the atoms' charges, and gives any maximum of the density on a bond between two like atoms of a non-metal or metalloid to those atoms.", "Electrons between the atoms, as in an electride, count as an atom's unless the density has a maximum there.", "The remaining notes are on the crystal's structure and ground state.", "r²SCAN puts the magnetic metals Cr, Fe and Co too low in energy beside many of their compounds, so one that has been made can seem unstable, most of all where that element is among its competing phases.", "r²SCAN can give a metal moments that are too large, or that the real one lacks, and can choose the wrong order."], "caution": "The crystal's structure or ground state is in some doubt; see the notes after the results.", "structure": {"cell": {"a": 2.98, "b": 3.082, "c": 12.741}, "sites": [["Ti", "2a", 0, 0, 0], ["Fe", "4j", 0.5, 0, 0.1888], ["B", "4i", 0, 0, 0.431], ["B", "4j", 0.5, 0, 0.3585]], "relaxed_in": "r²SCAN", "starting_structure": "a calculated one from the Alexandria database"}, "values": {"mean_charges_e": {"Ti": 1.53, "Fe": 0.56, "B": -0.66}, "charges_of_unlike_sites_e": {"B1": -0.71, "B2": -0.62}, "mean_basin_volumes_Å3": {"Ti": 7.8, "Fe": 9.4, "B": 8.0}}, "ground_state": {"method": "r²SCAN", "program": "our DFT code", "energy_above_hull_meV_per_atom": 55, "magnetic_order": "ferromagnetic", "kind_of_order_is_decided_in_this_method": false}, "notes_on_the_results": {"notes": ["The remaining notes are on the crystal's structure and ground state.", "The magnetic order is undecided, since the lowest states are too close to rank with confidence."]}, "run_times": {"this_property": ["Our DFT code, r²SCAN single point with Bader charges (7 atoms, 1,600 k-points, spin-polarised): 23 s on 16 vCPUs (AMD EPYC)."]}}